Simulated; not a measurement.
{"formula": "WCl6", "space_group": "R-3", "property": "relaxed structure and ground state", "method": {"name": "revPBE", "program": "dft", "in_general": "The crystal is relaxed with density functional theory in a plane-wave PAW code, using revPBE, a GGA functional, with spin. DFT starts from a learned potential's guess (PET-MAD or PET-OMat) where that lies near the starting structure, and from the starting structure too where the guess goes far. A few collinear magnetic orders are tried wherever a moment survives, and the relaxation keeps the starting symmetry unless such an order lowers it. All this is at 0 K, for perfectly ordered crystals, without zero-point energy, spin–orbit coupling, a Hubbard U or long-range dispersion forces."}, "caution": "Some of these results are doubtful; see the notes after them.", "structure": {"cell": {"a": 8.126, "c": 20.447}, "sites": [["W", "3a", 0, 0, 0], ["Cl", "18f", 0.0559, 0.2555, 0.0654]], "relaxed_in": "revPBE", "starting_structure": "a measured one from the Crystallography Open Database", "before_relaxation": {"space_group": "R-3", "cell": {"a": 6.088, "c": 16.68}, "sites": [["W", "3a", 0, 0, 0], ["Cl", "18f", 0, 0.295, 0.08]]}}, "values": {"volume_Å3_per_atom": 55.69, "density_g_per_cm3": 1.69, "formation_energy_eV_per_atom": -0.882, "band_gap_eV": 2.07, "least_direct_gap_eV": 2.07, "magnetic_order": "none"}, "measured": ["Measured at an unlisted temperature: a = 6.088 Å and c = 16.680 Å (Recueil des Travaux Chimiques des Pays-Bas et de la Belgique 62, 197, 1943; COD 1537510). Cells that old were often given in kX units, and so may be 0.2% too short. The relaxed volume is 118.4% larger. In the measured cell, the relaxed fractional coordinates put the farthest atom 0.56 Å from its measured place. One W atom's 6 nearest Cl in the measured crystal lie at a mean of 2.24 Å, and in the relaxed one the same atoms lie at a mean of 2.32 Å. Either the calculation or the measurement may be at fault, since published coordinates are often much less sure than the cell."], "notes_on_the_results": {"notes": ["Relaxed WCl₆: space group R-3, 7 atoms in the primitive cell, 55.69 Å³ per atom, 1.69 g/cm³", "Neighbours: W has 6 Cl at 2.31 Å [WCl₆ octahedron]. Cl has 1 W at 2.31 Å.", "The strongest bonds, judged by their lengths, form separate WCl₆ groups, and the shortest contact between those is Cl–Cl at 5.09 Å.", "DFT ends in this structure from a learned potential's guess, which lay near the starting structure.", "Formation energy: −0.882 eV per atom, from bcc W (space group Im-3m) and Cl₂ molecules.", "Magnetism: no moments survive from a start with parallel spins.", "Band gap (revPBE): 2.07 eV, direct, at Γ."], "on_the_method": {"caveats": ["Its layers, chains or molecules are all but unbound in this functional, so its volume probably depends on where the relaxation stopped."]}}, "run_times": {"this_calculation": ["revPBE single point (7 atoms, 4×4×4 k-mesh, spin-polarised): 5 s on 4 vCPUs (AMD EPYC).", "revPBE relaxation, 2 runs (7 atoms): 5 s (3×3×3 k-mesh, 2 steps) and 22 s (4×4×4 k-mesh, 20 steps) on 4 vCPUs (AMD EPYC).", "revPBE relaxation (7 atoms, 5×5×5 k-mesh, 2 steps): 5 s on 16 vCPUs (AMD EPYC).", "revPBE single point with band energies, 2 runs (7 atoms, 3×3×3 k-mesh): 5 s (bands at 27 k-points) and 6 s (bands at 43 k-points) on 4 vCPUs (AMD EPYC).", "Together these used 4.2 vCPU-minutes."]}}